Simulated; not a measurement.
{"formula": "Y3Ni2Ga2", "space_group": "Pbcm", "property": "Bader charges", "method": {"name": "r²SCAN, with Bader's analysis of the density", "program": "our DFT code", "known_error": "In our tests on over 100 crystals, our DFT code's and VASP's mean charges of an element differed by 0.01 e in the median, and by about 0.3 e at most, in perchlorates, where our DFT code's match a calculation with all the electrons."}, "notes": ["Sites are numbered by element in the order of the structure's list, and are given only where an element's atoms differ by 0.05 e or more.", "A Bader charge is not an oxidation state: in a salt it's usually smaller, and in an alloy it also counts how the atoms share the space.", "Our own script averages the atoms' charges, and gives any maximum of the density on a bond between two like atoms of a non-metal or metalloid to those atoms.", "Electrons between the atoms, as in an electride, count as an atom's unless the density has a maximum there."], "values": {"mean_charges_e": {"Y": 1.5, "Ni": -1.12, "Ga": -1.13}, "charges_of_unlike_sites_e": {"Ga1": -0.82, "Ga2": -1.44}, "mean_basin_volumes_Å3": {"Y": 17.0, "Ni": 19.7, "Ga": 24.3}}, "structure": {"cell": {"a": 5.48, "b": 7.886, "c": 12.872}, "sites": [["Y", "4d", 0.1422, 0.2465, 0.25], ["Y", "8e", 0.3493, 0.6028, 0.0994], ["Ni", "8e", 0.1242, 0.534, 0.5898], ["Ga", "4c", 0.1438, 0.25, 0], ["Ga", "4d", 0.3483, 0.8963, 0.25]], "relaxed_in": "r²SCAN", "starting_structure": "a calculated one from the Alexandria database"}, "ground_state": {"method": "r²SCAN", "program": "our DFT code", "energy_above_hull_meV_per_atom": 20, "magnetic_order": "none"}, "run_times": {"this_property": ["Our DFT code, r²SCAN single point with Bader charges (28 atoms, 168 k-points): 66 s on 16 vCPUs (Intel Xeon)."]}}